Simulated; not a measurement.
{"formula": "Mg13Al16", "space_group": "I-43m", "property": "plasma frequency and Fermi velocity", "method": {"name": "r²SCAN", "program": "The DFT code and BoltzTraP2 26.3.1", "known_error": "In our tests on 28 metals, its plasma frequencies missed the measured ones by 13% in the median and were mostly too high, most of all in the magnets Fe and FeSn, at 1.7 and 2.6 times the measured."}, "notes": ["BoltzTraP2 interpolated the bands from 752 irreducible k-points. The sums over the Fermi surface are at 300 K, without spin–orbit coupling. The plasma frequency is Drude's, unscreened. All electrons are taken to have one mean free path λ, which isn't calculated. Correlations that make electrons heavier are left out."], "structure": {"cell": {"a": 10.359}, "sites": [["Mg", "2a", 0, 0, 0], ["Mg", "24g", 0.1415, 0.1415, 0.4486], ["Al", "8c", 0.162, 0.162, 0.162], ["Al", "24g", 0.0902, 0.0902, 0.7248]], "relaxed_in": "r²SCAN", "starting_structure": "a calculated one from the Alexandria database"}, "values": {"plasma_frequency_eV": 3.92, "rms_fermi_velocity_1e5_m_per_s": 5.19, "resistivity_times_mean_free_path_1e-16_ohm_m2": 18.7}, "ground_state": {"method": "r²SCAN", "program": "dft", "energy_above_hull_meV_per_atom": 45, "magnetic_order": "none"}, "notes_on_the_results": {"notes": ["On their own k-mesh, these sums have 0.42 states per eV and atom at the Fermi level."]}, "run_times": {"this_property": ["r²SCAN single point with band energies, 11 runs (29 atoms, 5×5×5 k-mesh): from 12 s (bands at 16 k-points) to 2.1 min (bands at 752 k-points) on 16 vCPUs (AMD EPYC), summing to 11 min.", "BoltzTraP2, band interpolation and Boltzmann transport, 6 runs (29 atoms): from 2 s (10 bands, 16 irreducible k-points) to 13 s (11 bands, 752 irreducible k-points) on 4 vCPUs (AMD EPYC), summing to 41 s.", "Together these used 2.9 vCPU-hours."]}}